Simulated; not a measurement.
{"formula": "Sr3IrO6", "space_group": "P2_1/c", "property": "electric field gradients and quadrupole couplings", "method": {"name": "r²SCAN", "program": "dft", "known_error": "These runs use the DFT code's usual PAW data, as the ground state did."}, "notes": ["The gradients are for atoms at rest. Vzz is the tensor's principal value of largest size. A coupling is the size of eQVzz/h, for the isotope's tabulated quadrupole moment Q (Stone, IAEA, INDC(NDS)-0833, 2021). A site's number counts its element's sites in the structure's order.", "Spin–orbit coupling is left out, which can move the gradients at and beside Ir. In our tests it moved some heavy elements' by next to nothing, and Bi's in Bi₂Se₃ by over half.", "The gradients are those of the magnetic state, whose order, uneven filling of the orbitals or slight distortion can give a site a gradient or an asymmetry that the structure's symmetry forbids. Where it makes a site's atoms differ, the largest is given. An NQR line leaves out the hyperfine field of that order, which would split it.", "The gradient at Ir depends on how its open d shell is filled, which spin–orbit coupling, left out here, can change. In our tests on four salts of Fe with nearly degenerate d orbitals, the splittings were mostly 1.6 to 3 times too large.", "The remaining notes are on the crystal's structure and ground state.", "With spin–orbit coupling a gap in r²SCAN is usually too narrow, so it needn't be nearer the real one than the gap without.", "The magnetic orders were compared without spin–orbit coupling, which is strong on Ir, and can change which is lowest.", "r²SCAN can choose the wrong magnetic order, or give one to a crystal that really has none."], "caution": "The crystal's structure or ground state is in some doubt; see the notes after the results.", "structure": {"cell": {"a": 5.816, "b": 6.056, "c": 10.134, "beta": 124.64}, "sites": [["Sr", "2a", 0, 0, 0], ["Sr", "4e", 0.2627, 0.0537, 0.7476], ["Ir", "2d", 0.5, 0, 0.5], ["O", "4e", 0.1821, 0.0419, 0.2812], ["O", "4e", 0.2757, 0.6762, 0.0451], ["O", "4e", 0.3921, 0.2355, 0.0609]], "relaxed_in": "r²SCAN", "starting_structure": "a calculated one from the Open Quantum Materials Database"}, "values": {"sites": {"Sr1": {"Vzz_1e21_V_per_m2": -2.21, "asymmetry": 0.78, "isotope": "87Sr", "quadrupole_coupling_size_MHz": 16.3, "highest_NQR_line_MHz": 2.58}, "Sr2": {"Vzz_1e21_V_per_m2": -5.13, "asymmetry": 0.44, "isotope": "87Sr", "quadrupole_coupling_size_MHz": 37.8, "highest_NQR_line_MHz": 6.2}, "Ir": {"Vzz_1e21_V_per_m2": 2.9, "asymmetry": 0.51, "Vzz_axis": "towards a neighbouring O", "isotope": "191Ir", "quadrupole_coupling_size_MHz": 57.2, "highest_NQR_line_MHz": 29.8}, "O1": {"Vzz_1e21_V_per_m2": 7.42, "asymmetry": 0.06, "isotope": "17O", "quadrupole_coupling_size_MHz": 4.59, "highest_NQR_line_MHz": 1.38}, "O2": {"Vzz_1e21_V_per_m2": 6.81, "asymmetry": 0.25, "isotope": "17O", "quadrupole_coupling_size_MHz": 4.22, "highest_NQR_line_MHz": 1.25}, "O3": {"Vzz_1e21_V_per_m2": 7.55, "asymmetry": 0.27, "isotope": "17O", "quadrupole_coupling_size_MHz": 4.67, "highest_NQR_line_MHz": 1.38}}}, "ground_state": {"method": "r²SCAN", "program": "dft", "energy_above_hull_meV_per_atom": 14, "magnetic_order": "antiferromagnetic"}, "notes_on_the_results": {"notes": ["By Löwdin's projections in the DFT code, Ir's d orbitals hold 6.51 electrons, and dxy + dx²−y² − (dxz + dyz)/2 − dz² is −0.01, with z along the axis of Vzz. These counts move charge from anions to cations, so they compare only between sites with like neighbours, and to about 0.03 electron. A positive imbalance makes Vzz more positive, but uneven p orbitals, which aren't counted, often outweigh it.", "The gradient at Ir is less sure than the known error says.", "The remaining notes are on the crystal's structure and ground state.", "The crystal lies 14 meV per atom above another structure of this formula, one built by analogy with a form of Sr₃WO₆, in space group P1.", "Without a U, the gap in r²SCAN of a compound with moments on an open d shell can be several times too narrow."]}, "run_times": {"this_property": ["r²SCAN single point with electric field gradients (20 atoms, 140 k-points, spin-polarised): 2.5 min on 4 vCPUs (Intel Xeon).", "r²SCAN single point (20 atoms, 140 k-points, spin-polarised): 28 s on 16 vCPUs (AMD EPYC).", "Together these used 17 vCPU-minutes."]}}